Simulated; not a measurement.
{"formula": "Sr7CaPt2O12", "space_group": "R32", "property": "surface energy and band edges", "of": {"face": "(0 2 -2 1)", "terminations": ["O, with Sr2O (out of Sr2O2) at 0.65 Å and O at 1.05 Å beneath it as cut", "O (out of Sr2O2), with O at 0.42 Å and Sr at 0.93 Å beneath it as cut"]}, "method": {"name": "r²SCAN on a slab, with HSE06 for the band edges that are marked so", "program": "dft", "known_error": "In our tests on ten faces, ionisation energies were on average 0.4 eV off in HSE06 and 0.8 in r²SCAN, and up to 1.1 and 1.7 too low (MgO), and seven faces' affinities 0.3 and 0.4 eV off on average, and up to 0.9 and 1.2; the surface energy is untested."}, "notes": ["The band edges are the crystal's own, and leave out the face's states in the gap, which either side may hold.", "The cut isn't flat, but goes round some atoms.", "The cut breaks 27.2 Sr–O (2.44 to 2.77 Å) and 1.2 Pt–O (2.06 Å) bonds per nm², for the two new faces together.", "The slab's two sides differ, so its energy and stress are their means, and any pair of numbers is in the order of the terminations.", "The slab is bare and stoichiometric. A learned potential (PET-OMat) chose its cut and starting positions, from which r²SCAN relaxed it, with its middle held. A reconstruction may have been missed.", "The values leave out spin–orbit coupling.", "The remaining notes are on the crystal's structure and ground state.", "In our tests on compounds of Rh, Ir, Pd, Pt or Au with oxygen or a halogen, the gap in r²SCAN was typically 30 to 50% narrower than HSE06's, which may itself be too wide."], "caution": "Some of these results are doubtful; see the notes after them.", "structure": {"cell": {"a": 9.743, "c": 11.711}, "sites": [["Sr", "3a", 0, 0, 0], ["Sr", "9d", 0.3672, 0, 0], ["Sr", "9e", 0.635, 0, 0.5], ["Ca", "3b", 0, 0, 0.5], ["Pt", "6c", 0, 0, 0.2536], ["O", "18f", 0.0256, 0.1838, 0.1513], ["O", "18f", 0.0254, 0.8441, 0.6425]], "relaxed_in": "r²SCAN", "starting_structure": "a guess, made by putting other elements into another crystal's structure, and relaxing or resizing it with learned potentials", "slab": {"atoms": 110, "thickness_A": 19.8, "surface_cell": {"a": 9.62, "b": 9.62, "gamma": 119.2}}}, "values": {"mean_surface_energy_J_per_m2": 1.39, "ionisation_energy_eV": [3.89, 4.45], "electron_affinity_eV": [1.15, 1.71], "ionisation_energy_hse06_eV": [4.68, 5.25], "electron_affinity_hse06_eV": [0.64, 1.21], "filled_surface_states_above_valence_top_eV": 0.58, "empty_surface_states_below_conduction_bottom_eV": 1.44, "mean_tensile_surface_stress_averaged_over_directions_N_per_m": 0.6, "outer_atoms_move_out_from_slab_middle_A": [{"O": -0.13}, {"O": -0.12}]}, "ground_state": {"method": "r²SCAN", "program": "dft", "energy_above_hull_meV_per_atom": 2, "magnetic_order": "none"}, "notes_on_the_results": {"notes": ["The slab has a gap of at most 0.8 eV, because its faces have states of their own or charge passes between them. Moments or a larger reconstruction could widen the gap and lower the energy."]}, "run_times": {"this_property": ["The learned potential PET-OMat, first guess at the structure, which DFT may not use (22 atoms): 7 s on 4 vCPUs (AMD EPYC).", "The learned potential PET-OMat, screening and relaxations of candidate slabs, 3 runs (at most 128 atoms): from 66 s (1 face) to 4.1 min (12 faces) on 16 vCPUs (Intel Xeon), summing to 7.5 min.", "r²SCAN single point, 12 runs (cell with vacuum): from 22 s (66 atoms, 4 k-points) to 3.7 min (110 atoms, 9 k-points) on 16 vCPUs, summing to 15 min.", "r²SCAN single point, 5 runs (22 atoms): from 30 s (36 k-points) to 55 s (81 k-points) on 4 vCPUs (Intel Xeon), summing to 3.6 min.", "r²SCAN relaxation in a fixed cell, 6 runs (cell with vacuum): from 60 s (66 atoms, 16 k-points, 7 steps) to 4.1 min (110 atoms, 9 k-points, 6 steps) on 16 vCPUs, summing to 12 min.", "r²SCAN single point with band energies, 3 runs (cell with vacuum): from 72 s (110 atoms, 9 k-points, bands at 17 k-points) to 6.5 min (110 atoms, 9 k-points, bands at 14 k-points) on 16 vCPUs, summing to 8.9 min.", "r²SCAN single point with band energies, 2 runs (22 atoms, bands at 1 k-point): 18 s (3×3×3 k-mesh) and 19 s (32 k-points) on 4 vCPUs (Intel Xeon).", "HSE06 single point with band energies (22 atoms, 32 k-points, bands at 2 k-points): 50 s on 16 vCPUs (AMD EPYC).", "HSE06 single point, 3 runs (cell with vacuum): from 45 s (66 atoms, 4 k-points) to 2.6 min (44 atoms, 9 k-points) on 16 vCPUs, summing to 4.3 min.", "Together these used 13 vCPU-hours.", "These runs were for 3 cuts of its faces together."]}}